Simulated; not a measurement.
{"formula": "NaPO3", "space_group": "P-1", "property": "point defect", "of": {"defect": "Mg on Na's site", "site": ["Na", "2i", 0.256, 0.4769, 0.0148]}, "method": {"name": "HSE06 supercell at one k-point, with the atoms held where r²SCAN left them after a search in PBEsol, and corrected for its size", "program": "VASP 6.6.1, with our DFT code for the band gap and the permittivities, and pydefect 0.10.1 for the correction"}, "notes": ["This Mg has its usual valence at a charge of +1, so at −1 the last electrons may be trapped on the host's atoms beside it, or lie in its own 3s shell. Only the nearest neighbours are listed, so longer bonds may be left out.", "The remaining notes are on the crystal's structure and ground state.", "The gap in r²SCAN is typically 20 to 30% too narrow, by our tests."], "caution": "Some of these results are doubtful; see the notes after them.", "structure": {"cell": {"a": 7.017, "b": 7.066, "c": 7.832, "alpha": 93.61, "beta": 103.12, "gamma": 90.01}, "sites": [["Na", "2i", 0.0551, 0.2516, 0.2799], ["Na", "2i", 0.256, 0.4769, 0.0148], ["Na", "2i", 0.4215, 0.7434, 0.7017], ["P", "2i", 0.0405, 0.7369, 0.3187], ["P", "2i", 0.2806, 0.9461, 0.1162], ["P", "2i", 0.3792, 0.2644, 0.6784], ["O", "2i", 0.0431, 0.5623, 0.2016], ["O", "2i", 0.1271, 0.7334, 0.5099], ["O", "2i", 0.132, 0.9133, 0.2424], ["O", "2i", 0.1772, 0.1839, 0.7105], ["O", "2i", 0.2424, 0.8062, 0.962], ["O", "2i", 0.2755, 0.1541, 0.0956], ["O", "2i", 0.3658, 0.2694, 0.4873], ["O", "2i", 0.4415, 0.4381, 0.7968], ["O", "2i", 0.4893, 0.9124, 0.247]], "relaxed_in": "r²SCAN", "starting_structure": "a calculated one from the Materials Project"}, "values": {"host_band_gap_eV": 7.2, "stable_charges": null, "transition_levels": [{"charges": "+1/-1", "above_valence_band_eV": null, "below_conduction_band_eV": null}]}, "ground_state": {"method": "r²SCAN", "program": "our DFT code", "energy_above_hull_meV_per_atom": 0, "magnetic_order": "none"}, "notes_on_the_results": {"notes": ["Charges from +1 to −1 were calculated, in a supercell of 90 atoms whose images lie 10.0 Å apart. There, at one mean-value k-point, away from Γ, VASP relaxed 13 defect structures with PBEsol, and then, with r²SCAN, the best at each charge that the defect held. A relaxation stops, often at its first step in the second functional, once it is predicted to gain under 4 meV more in the first or 8 meV in the second, and that gain is counted. One that runs out of steps may have up to 50 meV left. The size correction (after Kumagai and Oba) uses a static permittivity of 4.6 to 5.8 by axis. Of three sites it is on the one that is lowest at a charge of +1, by 0.13 and 0.14 eV in PBEsol. Its other charges were started only there, and on another site its levels may differ.", "VASP then ran HSE06 on three of the defect's structures and on the perfect cell, with the atoms held. Those are the states that were stable in r²SCAN or might become so, and the hybrid hasn't tested any other charge. The valence-band top is the perfect cell's highest level, moved by r²SCAN's step from its k-point to the true top, and the gap of 7.2 eV is HSE06's by our DFT code.", "The study in r²SCAN has these doubts. At a charge of −1, but for the move of the conduction-band bottom to HSE06's, electrons are bound hardly more deeply than in the perfect crystal, if at all, and may lie on the host. So that charge isn't counted. Whether a charge more negative than +1 is stable isn't known, since that turns on an energy that this method can't give. The hybrid ran only on its structures, so a level beside a charge of −1 isn't settled here either.", "As the Fermi level rises through the gap, the defect's charge seems to go from +1 to −1. (+1/−1) isn't settled, and came out 5.25 eV above the valence-band top and 1.95 eV below the conduction-band bottom. It takes more than one electron at once (negative U), and there the charge 0 lies 1.39 eV higher.", "Counting from the valence-band top, the study from r²SCAN's energies, in the same gap, has (+1/−1) at 5.14 eV. Not all of that study's levels are settled.", "At a charge of +1, it has 6 O at 2.09 to 2.33 Å, where Na had 6 O at 2.35 to 2.40 Å. At a charge of −1, it has 6 O at 2.01 to 2.51 Å, where Na had 6 O at 2.35 to 2.40 Å, and one P atom has moved 1.3 Å off its site.", "At a charge of −1 the extra electrons spread widely from each of the search's usual starting structures that settled in PBEsol, whose conduction band lies too low. So four distorted starting structures were relaxed again at a k-point where that band lies 0.70 eV higher. The lowest structure that kept those electrons localised was relaxed in r²SCAN at the usual k-point, and kept them there too.", "HSE06 often makes so wide a gap too narrow, by a few tenths of an eV or, in the widest, by over 2 eV, so levels may lie further from one edge or both than is given, and one just inside the true gap may be missed."], "on_the_method": {"known_error": "Twenty donors' levels were 0.13 eV from measured ones on average, but the eight deeper than 0.1 eV were 0.3 off and the worst 1.2."}}, "run_times": {"this_property": ["Our DFT code, r²SCAN single point (30 atoms, 24 k-points): 26 s on 4 vCPUs (Intel Xeon Platinum 8259CL).", "Our DFT code, HSE06 single point with band energies (30 atoms, 18 k-points, bands at 1 k-point): 1.8 min on 16 vCPUs (AMD EPYC).", "Our DFT code, r²SCAN single point with band energies (30 atoms, 48 k-points, bands at 4 k-points): 10 s on 16 vCPUs (AMD EPYC).", "Our DFT code, r²SCAN DFPT Γ-point phonons, permittivity and Born charges with their ground state (30 atoms, 24 k-points, further k-points of its own for the field's response): 53 s on 16 vCPUs (AMD EPYC).", "pydefect, finite-size charge corrections, 15 runs: 2 to 4 s each on 4 vCPUs (AMD EPYC), summing to 41 s.", "Its runs, timed or not, include those on the perfect crystal, and the semilocal search for the defect's structures."]}}